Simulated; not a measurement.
{"formula": "La(OH)Se", "space_group": "P2_1/m", "property": "Bader charges", "method": {"name": "r²SCAN, with Bader's analysis of the density", "program": "our DFT code", "known_error": "In our tests on over 100 crystals, our DFT code's and VASP's mean charges of an element differed by 0.01 e in the median, and by about 0.3 e at most, in perchlorates, where our DFT code's match a calculation with all the electrons."}, "notes": ["A Bader charge is not an oxidation state: in a salt it's usually smaller, and in an alloy it also counts how the atoms share the space.", "Our own script averages the atoms' charges, and gives any maximum of the density on a bond between two like atoms of a non-metal or metalloid to those atoms.", "The remaining notes are on the crystal's structure and ground state.", "The gap in r²SCAN is typically 20 to 30% too narrow, by our tests."], "values": {"mean_charges_e": {"La": 2.03, "O": -1.33, "H": 0.58, "Se": -1.28}, "mean_basin_volumes_Å3": {"La": 20.8, "O": 16.2, "H": 3.0, "Se": 39.1}}, "structure": {"cell": {"a": 5.978, "b": 4.265, "c": 6.804, "beta": 114.19}, "sites": [["La", "2e", 0.1505, 0.25, 0.2825], ["O", "2e", 0.8276, 0.25, 0.9072], ["H", "2e", 0.6621, 0.25, 0.9001], ["Se", "2e", 0.6882, 0.25, 0.3575]], "relaxed_in": "r²SCAN", "starting_structure": "a calculated one, made by putting other elements into a structure from the Materials Project or the Crystallography Open Database and relaxing it with the learned potential PET-OMat"}, "ground_state": {"method": "r²SCAN", "program": "our DFT code", "energy_above_hull_meV_per_atom": 0, "magnetic_order": "none"}, "run_times": {"this_property": ["Our DFT code, r²SCAN single point with Bader charges (8 atoms, 270 k-points): 21 s on 4 vCPUs (Intel Xeon)."]}}